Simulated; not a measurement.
{"formula": "Sr2YSbO6", "space_group": "P2_1/c", "property": "surface energy and band edges", "of": {"face": "(0 1 0)", "termination": "O, with O at 0.16 Å and SrO at 1.18 Å beneath it as cut"}, "method": {"name": "r²SCAN on a slab, with HSE06 for the band edges that are marked so", "program": "dft", "known_error": "In our tests on ten faces, ionisation energies were on average 0.4 eV off in HSE06 and 0.8 in r²SCAN, and up to 1.1 and 1.7 too low (MgO), and seven faces' affinities 0.3 and 0.4 eV off on average, and up to 0.9 and 1.2; the surface energy is untested."}, "notes": ["The band edges are the crystal's own, and leave out the face's states in the gap.", "The cut breaks 12.5 Sr–O (2.67 to 2.80 Å), 4.2 Sb–O (1.99 Å) and 4.2 Y–O (2.23 Å) bonds per nm², besides 4.2 Sr–O (3.28 Å) contacts, for the two new faces together.", "The slab is bare and stoichiometric. A learned potential (PET-OMat) chose its cut and starting positions, from which r²SCAN relaxed it, with its middle held. A reconstruction may have been missed.", "The values leave out spin–orbit coupling.", "The remaining notes are on the crystal's structure and ground state.", "The gap in r²SCAN is typically 20 to 30% too narrow, by our tests."], "caution": "The crystal's structure or ground state is in some doubt; see the notes after the results.", "values": {"surface_energy_J_per_m2": 1.39, "ionisation_energy_eV": 6.61, "electron_affinity_eV": 1.82, "ionisation_energy_hse06_eV": 7.36, "electron_affinity_hse06_eV": 1.59, "gap_at_face_eV": 2.82, "filled_surface_states_above_valence_top_eV": 0.74, "empty_surface_states_below_conduction_bottom_eV": 1.22, "tensile_surface_stress_averaged_over_directions_N_per_m": 0.7, "outer_atoms_move_out_from_slab_middle_A": {"O": -0.36}}, "structure": {"cell": {"a": 5.814, "b": 5.865, "c": 10.07, "beta": 125.03}, "sites": [["Sr", "4e", 0.2583, 0.0328, 0.7505], ["Y", "2a", 0, 0, 0], ["Sb", "2d", 0.5, 0, 0.5], ["O", "4e", 0.1893, 0.0201, 0.2651], ["O", "4e", 0.2683, 0.7008, 0.039], ["O", "4e", 0.3438, 0.228, 0.0414]], "relaxed_in": "r²SCAN", "starting_structure": "a calculated one from the Materials Project", "slab": {"atoms": 60, "thickness_A": 17.6, "surface_cell": {"a": 5.81, "b": 8.25, "gamma": 90.2}}}, "ground_state": {"method": "r²SCAN", "program": "dft", "energy_above_hull_meV_per_atom": 0, "magnetic_order": "none"}, "notes_on_the_results": {"notes": ["The remaining notes are on the crystal's structure and ground state.", "Learned potentials relaxed some other structures of this formula and put them higher, and DFT didn't calculate them, so one may still be lower."]}, "run_times": {"this_property": ["The learned potential PET-OMat, first guess at the structure, which DFT may not use (20 atoms): 8 s on 4 vCPUs (AMD EPYC).", "The learned potential PET-OMat, screening and relaxations of candidate slabs, 3 runs (at most 128 atoms): from 86 s (1 face) to 8.1 min (14 faces) on 16 vCPUs, summing to 11 min.", "r²SCAN single point, 8 runs (cell with vacuum): from 18 s (40 atoms, 9 k-points) to 51 s (60 atoms, 16 k-points) on 16 vCPUs (AMD EPYC), summing to 4.5 min.", "r²SCAN single point, 5 runs: from 14 s (20 atoms, 60 k-points) to 49 s (40 atoms, 6 k-points, cell with vacuum) on 4 vCPUs, summing to 2.4 min.", "r²SCAN relaxation in a fixed cell, 6 runs (cell with vacuum): from 26 s (40 atoms, 6 k-points, 5 steps) to 38 s (60 atoms, 6 k-points, 7 steps) on 16 vCPUs, summing to 3.3 min.", "r²SCAN single point with band energies, 3 runs (60 atoms, cell with vacuum): from 79 s (12 k-points, bands at 22 k-points) to 2.1 min (12 k-points, bands at 29 k-points) on 16 vCPUs (AMD EPYC), summing to 5.4 min.", "r²SCAN single point with band energies, 2 runs (20 atoms, 24 k-points, bands at 1 k-point): 10 to 11 s each on 4 vCPUs (AMD EPYC).", "HSE06 single point with band energies (20 atoms, 24 k-points, bands at 4 k-points): 20 s on 16 vCPUs (AMD EPYC).", "HSE06 single point, 3 runs (40 atoms, cell with vacuum): from 11 min (6 k-points) to 11 min (9 k-points) on 16 vCPUs (AMD EPYC), summing to 33 min.", "Together these used 16 vCPU-hours.", "These runs were for 3 cuts of its faces together."]}}